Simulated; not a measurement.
{"material": "amorphous Zr₀.₇Al₀.₃O₁.₅₉N₀.₁₈ on GaN", "family": "amorphous insulators on GaN and silicon carbide", "design": {"channel": "GaN", "host": "Zr", "guest": "Al", "share": 0.3, "nitrogen": 0.1}, "what": "one periodic stack of amorphous Zr₀.₇Al₀.₃O₁.₅₉N₀.₁₈ and GaN(0001), with two interfaces", "formula": "Al12Ga120Zr28H18N128O71", "method": "Quenched from the melt with the learned potential PET-MAD, and partly relaxed in r²SCAN with the channel's inner planes held. The barriers use this stack's line-up, HSE06 edges for the channel, and dielectric-dependent PBE0 edges for the vibrating glass. The channel is two mirrored halves, whose backs are capped with hydrogen and face each other across a gap.", "check_against_measurements": {"summary": "Barriers for holes were compared with 18 photoemission values from three groups, mostly of simple oxides on GaN. A change of insulator within one group's values was 0.63 eV off, against 1.03 eV for predicting no change, but among the metal oxides alone it was hardly better than predicting no change. Barriers for electrons failed the same check (1.6 eV off, no better than no change), and oxynitrides, the interface's own dipole and the other properties are unchecked.", "properties": {"barrier for holes": {"bar": "missed, with an error in a change of 0.63 eV, where 0.5 was allowed and predicting no change gives 1.03", "least_change_taken_as_resolved": "0.65 eV"}}, "failed": {"barrier for electrons": "an error in a change of 1.63 eV, against a bar of 0.50 and 1.60 for predicting no change"}}, "known_limit": "Against 12 measured cases on GaN and SiC, ten of this method's conduction edges were within about 0.8 eV, as often high as low. MgO's was about 3 eV too low, and that of an oxide of Al and Ti 1.5 eV too high. So a change in the barrier for electrons between insulators was no better than predicting none.", "caveats": ["By our own rule, a cell is partly crystallised if its cations' strongest Bragg peak is over half a perfect crystal's. Glassy ones have 0.15 to 0.4 of it, and some lie between.", "The hybrid's gaps of these glasses can miss those of real films by about 2 eV either way. Silica's is 9.9 eV against a measured 8.9 (Afanas'ev and Stesmans, 2000), and MgO's barriers on GaN are 2.3 eV for holes and 0.1 for electrons, against a measured 1.2 and 2.8 (Supardan and colleagues, 2019)."], "against_photoemission": "This very pair wasn't compared. In the check's ZrO₂ on GaN, the insulator's conduction edge over the channel's valence edge is 0.32 eV below one group's measured value, and the barrier for holes is 0.75 eV above one group's measured value. Nitrogen moves the valence edge, and this design may miss by another amount.", "quench_ps": 13.8, "partly_crystallised": false, "strongest_bragg_peak_of_the_cations": 0.194, "barriers_ev": {"electrons": 1.494, "holes": 0.466}, "r2scan_gap_at_one_k_point_ev": 1.787, "largest_force_left_ev_angstrom": 0.087, "structure_from_learned_potential": {"lattice_angstrom": [[9.567, 5.524, 0.0], [-9.567, 5.524, 0.0], [0.0, 0.0, 44.749]], "sites_fractional": [["Ga", 0.9991, 0.5019, 0.6267], ["Ga", 0.1634, 0.8353, 0.6262], ["Ga", 0.998, 0.0036, 0.6267], ["Ga", 0.171, 0.3378, 0.6252], ["Ga", 0.3336, 0.6739, 0.6287], ["Ga", 0.3345, 0.1696, 0.6254], ["Ga", 0.5006, 0.5027, 0.6291], ["Ga", 0.6666, 0.8385, 0.6274], ["Ga", 0.4964, 0.0039, 0.6283], ["Ga", 0.6667, 0.3421, 0.6261], ["Ga", 0.8316, 0.6706, 0.6258], ["Ga", 0.8365, 0.1715, 0.6268], ["N", 0.1655, 0.669, 0.613], ["N", 0.3308, 0.0012, 0.6124], ["N", 0.1662, 0.169, 0.6124], ["N", 0.3358, 0.5072, 0.6137], ["N", 0.4995, 0.8392, 0.6129], ["N", 0.4984, 0.3371, 0.6118], ["N", 0.6631, 0.6693, 0.6131], ["N", 0.832, 0.0047, 0.6124], ["N", 0.6673, 0.1706, 0.6137], ["N", 0.8366, 0.5059, 0.6119], ["N", 0.9988, 0.8372, 0.6122], ["N", 0.0028, 0.3368, 0.6127], ["Ga", 0.167, 0.6669, 0.5693], ["Ga", 0.3334, 0.9999, 0.5688], ["Ga", 0.1664, 0.1665, 0.5687], ["Ga", 0.3348, 0.502, 0.5695], ["Ga", 0.4998, 0.8341, 0.5695], ["Ga", 0.4999, 0.3343, 0.5687], ["Ga", 0.6655, 0.6667, 0.5693], ["Ga", 0.8328, 0.0003, 0.569], ["Ga", 0.6664, 0.1667, 0.5695], ["Ga", 0.8341, 0.5009, 0.5687], ["Ga", 0.9999, 0.8337, 0.5688], ["Ga", 0.0001, 0.3337, 0.5688], ["N", 0.0, 0.5, 0.5547], ["N", 0.1667, 0.8333, 0.5547], ["N", 0.0, 0.0, 0.5547], ["N", 0.1667, 0.3333, 0.5547], ["N", 0.3333, 0.6667, 0.5547], ["N", 0.3333, 0.1667, 0.5547], ["N", 0.5, 0.5, 0.5547], ["N", 0.6667, 0.8333, 0.5547], ["N", 0.5, 0.0, 0.5547], ["N", 0.6667, 0.3333, 0.5547], ["N", 0.8333, 0.6667, 0.5547], ["N", 0.8333, 0.1667, 0.5547], ["Ga", 0.0, 0.5, 0.5109], ["Ga", 0.1667, 0.8333, 0.5109], ["Ga", 0.0, 0.0, 0.5109], ["Ga", 0.1667, 0.3333, 0.5109], ["Ga", 0.3333, 0.6667, 0.5109], ["Ga", 0.3333, 0.1667, 0.5109], ["Ga", 0.5, 0.5, 0.5109], ["Ga", 0.6667, 0.8333, 0.5109], ["Ga", 0.5, 0.0, 0.5109], ["Ga", 0.6667, 0.3333, 0.5109], ["Ga", 0.8333, 0.6667, 0.5109], ["Ga", 0.8333, 0.1667, 0.5109], ["N", 0.1667, 0.6667, 0.4966], ["N", 0.3333, 1.0, 0.4966], ["N", 0.1667, 0.1667, 0.4966], ["N", 0.3333, 0.5, 0.4966], ["N", 0.5, 0.8333, 0.4966], ["N", 0.5, 0.3333, 0.4966], ["N", 0.6667, 0.6667, 0.4966], ["N", 0.8333, 1.0, 0.4966], ["N", 0.6667, 0.1667, 0.4966], ["N", 0.8333, 0.5, 0.4966], ["N", 0.0, 0.8333, 0.4966], ["N", 1.0, 0.3333, 0.4966], ["Ga", 0.1667, 0.6667, 0.4529], ["Ga", 0.3333, 1.0, 0.4529], ["Ga", 0.1667, 0.1667, 0.4529], ["Ga", 0.3333, 0.5, 0.4529], ["Ga", 0.5, 0.8333, 0.4529], ["Ga", 0.5, 0.3333, 0.4529], ["Ga", 0.6667, 0.6667, 0.4529], ["Ga", 0.8333, 1.0, 0.4529], ["Ga", 0.6667, 0.1667, 0.4529], ["Ga", 0.8333, 0.5, 0.4529], ["Ga", 0.0, 0.8333, 0.4529], ["Ga", 1.0, 0.3333, 0.4529], ["N", 0.0, 0.5, 0.4386], ["N", 0.1667, 0.8333, 0.4386], ["N", 0.0, 0.0, 0.4386], ["N", 0.1667, 0.3333, 0.4386], ["N", 0.3333, 0.6667, 0.4386], ["N", 0.3333, 0.1667, 0.4386], ["N", 0.5, 0.5, 0.4386], ["N", 0.6667, 0.8333, 0.4386], ["N", 0.5, 0.0, 0.4386], ["N", 0.6667, 0.3333, 0.4386], ["N", 0.8333, 0.6667, 0.4386], ["N", 0.8333, 0.1667, 0.4386], ["Ga", 0.0, 0.5, 0.3948], ["Ga", 0.1667, 0.8333, 0.3948], ["Ga", 0.0, 0.0, 0.3948], ["Ga", 0.1667, 0.3333, 0.3948], ["Ga", 0.3333, 0.6667, 0.3948], ["Ga", 0.3333, 0.1667, 0.3948], ["Ga", 0.5, 0.5, 0.3948], ["Ga", 0.6667, 0.8333, 0.3948], ["Ga", 0.5, 0.0, 0.3948], ["Ga", 0.6667, 0.3333, 0.3948], ["Ga", 0.8333, 0.6667, 0.3948], ["Ga", 0.8333, 0.1667, 0.3948], ["N", 0.1667, 0.6667, 0.3805], ["N", 0.3333, 1.0, 0.3805], ["N", 0.1667, 0.1667, 0.3805], ["N", 0.3333, 0.5, 0.3805], ["N", 0.5, 0.8333, 0.3805], ["N", 0.5, 0.3333, 0.3805], ["N", 0.6667, 0.6667, 0.3805], ["N", 0.8333, 1.0, 0.3805], ["N", 0.6667, 0.1667, 0.3805], ["N", 0.8333, 0.5, 0.3805], ["N", 0.0, 0.8333, 0.3805], ["N", 1.0, 0.3333, 0.3805], ["H", 0.3333, 1.0, 0.3577], ["H", 0.1667, 0.1667, 0.3577], ["H", 0.3333, 0.5, 0.3577], ["H", 0.5, 0.8333, 0.3577], ["H", 0.6667, 0.6667, 0.3577], ["H", 0.6667, 0.1667, 0.3577], ["H", 0.8333, 0.5, 0.3577], ["H", 0.0, 0.8333, 0.3577], ["H", 1.0, 0.3333, 0.3577], ["Ga", 0.9984, 0.5019, 0.9983], ["Ga", 0.1633, 0.8358, 0.9996], ["Ga", 0.0023, 0.0031, 0.0021], ["Ga", 0.17, 0.3352, 0.0011], ["Ga", 0.325, 0.659, 0.0025], ["Ga", 0.3344, 0.166, 0.9999], ["Ga", 0.5039, 0.4979, 0.9988], ["Ga", 0.6593, 0.824, 0.9994], ["Ga", 0.4872, 0.9869, 0.9954], ["Ga", 0.6649, 0.3315, 0.9995], ["Ga", 0.8341, 0.6738, 0.0029], ["Ga", 0.8285, 0.1639, 0.007], ["N", 0.1606, 0.6673, 0.0143], ["N", 0.3307, 0.9987, 0.0137], ["N", 0.169, 0.1693, 0.0152], ["N", 0.3367, 0.4967, 0.0151], ["N", 0.4959, 0.8287, 0.0143], ["N", 0.4994, 0.3309, 0.0146], ["N", 0.6635, 0.6643, 0.0157], ["N", 0.8284, 0.9954, 0.0134], ["N", 0.6579, 0.1578, 0.0131], ["N", 0.8328, 0.5013, 0.0132], ["N", 0.0023, 0.8379, 0.0164], ["N", 0.998, 0.334, 0.0134], ["Ga", 0.1658, 0.6674, 0.058], ["Ga", 0.3332, 0.9998, 0.0574], ["Ga", 0.1681, 0.1673, 0.0584], ["Ga", 0.3351, 0.4998, 0.0583], ["Ga", 0.4999, 0.8337, 0.0575], ["Ga", 0.4996, 0.3334, 0.0578], ["Ga", 0.6653, 0.666, 0.0585], ["Ga", 0.8323, 0.9973, 0.0586], ["Ga", 0.6626, 0.1648, 0.0579], ["Ga", 0.8333, 0.5, 0.0575], ["Ga", 0.0012, 0.8339, 0.059], ["Ga", 0.0015, 0.3354, 0.0585], ["N", 0.0, 0.5, 0.0723], ["N", 0.1667, 0.8333, 0.0723], ["N", 0.0, 0.0, 0.0723], ["N", 0.1667, 0.3333, 0.0723], ["N", 0.3333, 0.6667, 0.0723], ["N", 0.3333, 0.1667, 0.0723], ["N", 0.5, 0.5, 0.0723], ["N", 0.6667, 0.8333, 0.0723], ["N", 0.5, 0.0, 0.0723], ["N", 0.6667, 0.3333, 0.0723], ["N", 0.8333, 0.6667, 0.0723], ["N", 0.8333, 0.1667, 0.0723], ["Ga", 0.0, 0.5, 0.1161], ["Ga", 0.1667, 0.8333, 0.1161], ["Ga", 0.0, 0.0, 0.1161], ["Ga", 0.1667, 0.3333, 0.1161], ["Ga", 0.3333, 0.6667, 0.1161], ["Ga", 0.3333, 0.1667, 0.1161], ["Ga", 0.5, 0.5, 0.1161], ["Ga", 0.6667, 0.8333, 0.1161], ["Ga", 0.5, 0.0, 0.1161], ["Ga", 0.6667, 0.3333, 0.1161], ["Ga", 0.8333, 0.6667, 0.1161], ["Ga", 0.8333, 0.1667, 0.1161], ["N", 0.1667, 0.6667, 0.1304], ["N", 0.3333, 1.0, 0.1304], ["N", 0.1667, 0.1667, 0.1304], ["N", 0.3333, 0.5, 0.1304], ["N", 0.5, 0.8333, 0.1304], ["N", 0.5, 0.3333, 0.1304], ["N", 0.6667, 0.6667, 0.1304], ["N", 0.8333, 1.0, 0.1304], ["N", 0.6667, 0.1667, 0.1304], ["N", 0.8333, 0.5, 0.1304], ["N", 0.0, 0.8333, 0.1304], ["N", 1.0, 0.3333, 0.1304], ["Ga", 0.1667, 0.6667, 0.1741], ["Ga", 0.3333, 1.0, 0.1741], ["Ga", 0.1667, 0.1667, 0.1741], ["Ga", 0.3333, 0.5, 0.1741], ["Ga", 0.5, 0.8333, 0.1741], ["Ga", 0.5, 0.3333, 0.1741], ["Ga", 0.6667, 0.6667, 0.1741], ["Ga", 0.8333, 1.0, 0.1741], ["Ga", 0.6667, 0.1667, 0.1741], ["Ga", 0.8333, 0.5, 0.1741], ["Ga", 0.0, 0.8333, 0.1741], ["Ga", 1.0, 0.3333, 0.1741], ["N", 0.0, 0.5, 0.1884], ["N", 0.1667, 0.8333, 0.1884], ["N", 0.0, 0.0, 0.1884], ["N", 0.1667, 0.3333, 0.1884], ["N", 0.3333, 0.6667, 0.1884], ["N", 0.3333, 0.1667, 0.1884], ["N", 0.5, 0.5, 0.1884], ["N", 0.6667, 0.8333, 0.1884], ["N", 0.5, 0.0, 0.1884], ["N", 0.6667, 0.3333, 0.1884], ["N", 0.8333, 0.6667, 0.1884], ["N", 0.8333, 0.1667, 0.1884], ["Ga", 0.0, 0.5, 0.2322], ["Ga", 0.1667, 0.8333, 0.2322], ["Ga", 0.0, 0.0, 0.2322], ["Ga", 0.1667, 0.3333, 0.2322], ["Ga", 0.3333, 0.6667, 0.2322], ["Ga", 0.3333, 0.1667, 0.2322], ["Ga", 0.5, 0.5, 0.2322], ["Ga", 0.6667, 0.8333, 0.2322], ["Ga", 0.5, 0.0, 0.2322], ["Ga", 0.6667, 0.3333, 0.2322], ["Ga", 0.8333, 0.6667, 0.2322], ["Ga", 0.8333, 0.1667, 0.2322], ["N", 0.1667, 0.6667, 0.2465], ["N", 0.3333, 1.0, 0.2465], ["N", 0.1667, 0.1667, 0.2465], ["N", 0.3333, 0.5, 0.2465], ["N", 0.5, 0.8333, 0.2465], ["N", 0.5, 0.3333, 0.2465], ["N", 0.6667, 0.6667, 0.2465], ["N", 0.8333, 1.0, 0.2465], ["N", 0.6667, 0.1667, 0.2465], ["N", 0.8333, 0.5, 0.2465], ["N", 0.0, 0.8333, 0.2465], ["N", 1.0, 0.3333, 0.2465], ["H", 0.3333, 1.0, 0.2693], ["H", 0.1667, 0.1667, 0.2693], ["H", 0.3333, 0.5, 0.2693], ["H", 0.5, 0.8333, 0.2693], ["H", 0.6667, 0.6667, 0.2693], ["H", 0.6667, 0.1667, 0.2693], ["H", 0.8333, 0.5, 0.2693], ["H", 0.0, 0.8333, 0.2693], ["H", 1.0, 0.3333, 0.2693], ["Al", 0.7739, 0.2342, 0.8675], ["O", 0.6958, 0.5292, 0.841], ["Zr", 0.318, 0.581, 0.8054], ["Zr", 0.306, 0.9042, 0.7667], ["O", 0.5222, 0.9904, 0.7802], ["O", 0.3649, 0.1565, 0.8395], ["Al", 0.3356, 0.3246, 0.6836], ["Al", 0.0523, 0.67, 0.9374], ["Zr", 0.4341, 0.2691, 0.7504], ["O", 0.2899, 0.9002, 0.8751], ["O", 0.5782, 0.6807, 0.9005], ["O", 0.2863, 0.6038, 0.9633], ["O", 0.6589, 0.8529, 0.6683], ["N", 0.929, 0.6595, 0.7183], ["O", 0.4861, 0.4748, 0.6702], ["O", 0.996, 0.0398, 0.8573], ["Zr", 0.8272, 0.5422, 0.8774], ["O", 0.2632, 0.9101, 0.8129], ["O", 0.3388, 0.7066, 0.6692], ["O", 0.5489, 0.4976, 0.9586], ["O", 0.1518, 0.836, 0.6684], ["O", 0.7191, 0.7112, 0.7185], ["O", 0.1875, 0.3364, 0.6685], ["O", 0.475, 0.1363, 0.9076], ["O", 0.2624, 0.1777, 0.7764], ["O", 0.7125, 0.3219, 0.7235], ["Zr", 0.748, 0.4111, 0.8078], ["O", 0.3427, 0.5179, 0.7619], ["Zr", 0.1396, 0.4607, 0.927], ["O", 0.1423, 0.5239, 0.7192], ["O", 0.9717, 0.9951, 0.6668], ["Zr", 0.7119, 0.5125, 0.6975], ["O", 0.354, 0.3188, 0.9102], ["Zr", 0.059, 0.7426, 0.8181], ["O", 0.5007, 0.9378, 0.8403], ["Zr", 0.4161, 0.4896, 0.8827], ["Zr", 0.5308, 0.3092, 0.9299], ["O", 0.3271, 0.1726, 0.6673], ["Zr", 0.6758, 0.1975, 0.6865], ["O", 0.773, 0.0946, 0.8853], ["Zr", 0.6565, 0.6636, 0.8176], ["O", 0.9146, 0.9229, 0.7441], ["O", 0.7287, 0.8455, 0.8449], ["Al", 0.2906, 0.6265, 0.7414], ["N", 0.3266, 0.5659, 0.9084], ["Al", 0.9386, 0.235, 0.8048], ["O", 0.6341, 0.4852, 0.9017], ["O", 0.2099, 0.7217, 0.918], ["O", 0.0989, 0.8416, 0.7723], ["Al", 0.8922, 0.9756, 0.821], ["N", 0.4275, 0.9215, 0.9565], ["O", 0.1116, 0.4157, 0.809], ["Al", 0.5925, 0.9302, 0.8092], ["Al", 0.9797, 0.8766, 0.9406], ["Al", 0.9913, 0.9058, 0.8814], ["N", 0.6811, 0.6, 0.7777], ["Zr", 0.6598, 0.1652, 0.756], ["O", 0.6552, 0.0505, 0.7203], ["Zr", 0.6947, 0.8928, 0.886], ["O", 0.3379, 0.1695, 0.9577], ["O", 0.8474, 0.7439, 0.9649], ["N", 0.4189, 0.0906, 0.7358], ["O", 0.2742, 0.7052, 0.7745], ["O", 0.7809, 0.0437, 0.8079], ["Al", 0.0582, 0.4715, 0.8432], ["Zr", 0.5103, 0.8536, 0.6911], ["Zr", 0.2739, 0.2472, 0.8211], ["O", 0.1024, 0.5098, 0.8818], ["O", 0.1921, 0.6561, 0.833], ["Zr", 0.3008, 0.7137, 0.8749], ["O", 0.8221, 0.6794, 0.6669], ["Zr", 0.0932, 0.1102, 0.7455], ["O", 0.8567, 0.2116, 0.6695], ["O", 0.8053, 0.3687, 0.8925], ["O", 0.9115, 0.6569, 0.9169], ["Zr", 0.5571, 0.6221, 0.7469], ["O", 0.1262, 0.9838, 0.9113], ["N", 0.8489, 0.8622, 0.9093], ["O", 0.987, 0.7704, 0.8593], ["O", 0.0123, 0.5144, 0.9561], ["O", 0.9199, 0.5959, 0.789], ["N", 0.6776, 0.3661, 0.6672], ["O", 0.2783, 0.2587, 0.7201], ["O", 0.1649, 0.3284, 0.9598], ["Zr", 0.1797, 0.1867, 0.9335], ["O", 0.2163, 0.3164, 0.8581], ["Zr", 0.3228, 0.9576, 0.9213], ["O", 0.6885, 0.2608, 0.8378], ["Zr", 0.096, 0.6684, 0.697], ["O", 0.54, 0.7491, 0.7971], ["O", 0.5866, 0.2888, 0.7795], ["Zr", 0.8881, 0.7299, 0.7603], ["O", 0.4173, 0.4498, 0.8145], ["O", 0.0352, 0.1392, 0.8015], ["O", 0.0156, 0.4983, 0.6687], ["O", 0.0104, 0.2203, 0.7289], ["O", 0.9265, 0.5174, 0.8398], ["Al", 0.3813, 0.0028, 0.8429], ["Zr", 0.0405, 0.3403, 0.6938], ["O", 0.1154, 0.8299, 0.9577], ["Zr", 0.914, 0.8513, 0.6968], ["O", 0.6245, 0.7853, 0.9585], ["Zr", 0.305, 0.0103, 0.6956], ["O", 0.0271, 0.0301, 0.9614], ["O", 0.0647, 0.2539, 0.9081], ["O", 0.4643, 0.7313, 0.728], ["O", 0.4883, 0.8554, 0.8988], ["O", 0.6615, 0.3144, 0.9596], ["O", 0.27, 0.8168, 0.7211], ["O", 0.9422, 0.2744, 0.8475], ["N", 0.4864, 0.0206, 0.6713], ["O", 0.5397, 0.4487, 0.7264], ["Al", 0.0394, 0.2131, 0.8698], ["O", 0.8313, 0.2868, 0.7842], ["Zr", 0.4444, 0.7539, 0.9388], ["Zr", 0.699, 0.6576, 0.9315], ["O", 0.8836, 0.8202, 0.8066], ["O", 0.1227, 0.9841, 0.7144], ["O", 0.3995, 0.6218, 0.8502]]}, "structure_after_r2scan": {"lattice_angstrom": [[9.567, 5.524, 0.0], [-9.567, 5.524, 0.0], [0.0, 0.0, 44.749]], "sites_fractional": [["Ga", 0.9982, 0.5005, 0.6274], ["Ga", 0.1628, 0.8362, 0.6269], ["Ga", 0.9973, 0.0013, 0.6266], ["Ga", 0.168, 0.3362, 0.6267], ["Ga", 0.3324, 0.6726, 0.6282], ["Ga", 0.3341, 0.1696, 0.6254], ["Ga", 0.4971, 0.501, 0.6295], ["Ga", 0.6653, 0.8359, 0.6269], ["Ga", 0.4965, 0.0014, 0.6273], ["Ga", 0.6662, 0.3407, 0.6268], ["Ga", 0.8331, 0.6683, 0.6263], ["Ga", 0.838, 0.17, 0.6254], ["N", 0.1637, 0.6693, 0.6134], ["N", 0.3301, 0.0008, 0.6125], ["N", 0.1653, 0.1689, 0.6127], ["N", 0.332, 0.5051, 0.6136], ["N", 0.4981, 0.8362, 0.6123], ["N", 0.4988, 0.3369, 0.6121], ["N", 0.6639, 0.6668, 0.6137], ["N", 0.8318, 0.0019, 0.6121], ["N", 0.668, 0.1695, 0.6134], ["N", 0.8358, 0.5033, 0.612], ["N", 0.9987, 0.8358, 0.6121], ["N", 0.0033, 0.3374, 0.6125], ["Ga", 0.1665, 0.667, 0.5696], ["Ga", 0.3329, 0.9998, 0.5689], ["Ga", 0.1663, 0.1669, 0.569], ["Ga", 0.3338, 0.5012, 0.5697], ["Ga", 0.4995, 0.8336, 0.5692], ["Ga", 0.5002, 0.3345, 0.569], ["Ga", 0.6657, 0.6661, 0.5697], ["Ga", 0.8328, 0.9998, 0.5688], ["Ga", 0.6665, 0.1669, 0.5694], ["Ga", 0.834, 0.5005, 0.5689], ["Ga", 1.0, 0.8335, 0.5689], ["Ga", 0.001, 0.3344, 0.5688], ["N", 0.0, 0.5, 0.5547], ["N", 0.1667, 0.8333, 0.5547], ["N", 0.0, 0.0, 0.5547], ["N", 0.1667, 0.3333, 0.5547], ["N", 0.3333, 0.6667, 0.5547], ["N", 0.3333, 0.1667, 0.5547], ["N", 0.5, 0.5, 0.5547], ["N", 0.6667, 0.8333, 0.5547], ["N", 0.5, 0.0, 0.5547], ["N", 0.6667, 0.3333, 0.5547], ["N", 0.8333, 0.6667, 0.5547], ["N", 0.8333, 0.1667, 0.5547], ["Ga", 0.0, 0.5, 0.5109], ["Ga", 0.1667, 0.8333, 0.5109], ["Ga", 0.0, 0.0, 0.5109], ["Ga", 0.1667, 0.3333, 0.5109], ["Ga", 0.3333, 0.6667, 0.5109], ["Ga", 0.3333, 0.1667, 0.5109], ["Ga", 0.5, 0.5, 0.5109], ["Ga", 0.6667, 0.8333, 0.5109], ["Ga", 0.5, 0.0, 0.5109], ["Ga", 0.6667, 0.3333, 0.5109], ["Ga", 0.8333, 0.6667, 0.5109], ["Ga", 0.8333, 0.1667, 0.5109], ["N", 0.1667, 0.6667, 0.4966], ["N", 0.3333, 1.0, 0.4966], ["N", 0.1667, 0.1667, 0.4966], ["N", 0.3333, 0.5, 0.4966], ["N", 0.5, 0.8333, 0.4966], ["N", 0.5, 0.3333, 0.4966], ["N", 0.6667, 0.6667, 0.4966], ["N", 0.8333, 1.0, 0.4966], ["N", 0.6667, 0.1667, 0.4966], ["N", 0.8333, 0.5, 0.4966], ["N", 0.0, 0.8333, 0.4966], ["N", 1.0, 0.3333, 0.4966], ["Ga", 0.1667, 0.6667, 0.4529], ["Ga", 0.3333, 1.0, 0.4529], ["Ga", 0.1667, 0.1667, 0.4529], ["Ga", 0.3333, 0.5, 0.4529], ["Ga", 0.5, 0.8333, 0.4529], ["Ga", 0.5, 0.3333, 0.4529], ["Ga", 0.6667, 0.6667, 0.4529], ["Ga", 0.8333, 1.0, 0.4529], ["Ga", 0.6667, 0.1667, 0.4529], ["Ga", 0.8333, 0.5, 0.4529], ["Ga", 0.0, 0.8333, 0.4529], ["Ga", 1.0, 0.3333, 0.4529], ["N", 0.0, 0.5, 0.4386], ["N", 0.1667, 0.8333, 0.4386], ["N", 0.0, 0.0, 0.4386], ["N", 0.1667, 0.3333, 0.4386], ["N", 0.3333, 0.6667, 0.4386], ["N", 0.3333, 0.1667, 0.4386], ["N", 0.5, 0.5, 0.4386], ["N", 0.6667, 0.8333, 0.4386], ["N", 0.5, 0.0, 0.4386], ["N", 0.6667, 0.3333, 0.4386], ["N", 0.8333, 0.6667, 0.4386], ["N", 0.8333, 0.1667, 0.4386], ["Ga", 0.0, 0.5, 0.3948], ["Ga", 0.1667, 0.8333, 0.3948], ["Ga", 0.0, 0.0, 0.3948], ["Ga", 0.1667, 0.3333, 0.3948], ["Ga", 0.3333, 0.6667, 0.3948], ["Ga", 0.3333, 0.1667, 0.3948], ["Ga", 0.5, 0.5, 0.3948], ["Ga", 0.6667, 0.8333, 0.3948], ["Ga", 0.5, 0.0, 0.3948], ["Ga", 0.6667, 0.3333, 0.3948], ["Ga", 0.8333, 0.6667, 0.3948], ["Ga", 0.8333, 0.1667, 0.3948], ["N", 0.1667, 0.6667, 0.3805], ["N", 0.3333, 1.0, 0.3805], ["N", 0.1667, 0.1667, 0.3805], ["N", 0.3333, 0.5, 0.3805], ["N", 0.5, 0.8333, 0.3805], ["N", 0.5, 0.3333, 0.3805], ["N", 0.6667, 0.6667, 0.3805], ["N", 0.8333, 1.0, 0.3805], ["N", 0.6667, 0.1667, 0.3805], ["N", 0.8333, 0.5, 0.3805], ["N", 0.0, 0.8333, 0.3805], ["N", 1.0, 0.3333, 0.3805], ["H", 0.3333, 1.0, 0.3577], ["H", 0.1667, 0.1667, 0.3577], ["H", 0.3333, 0.5, 0.3577], ["H", 0.5, 0.8333, 0.3577], ["H", 0.6667, 0.6667, 0.3577], ["H", 0.6667, 0.1667, 0.3577], ["H", 0.8333, 0.5, 0.3577], ["H", 0.0, 0.8333, 0.3577], ["H", 1.0, 0.3333, 0.3577], ["Ga", 0.0015, 0.5008, 0.9979], ["Ga", 0.1656, 0.8346, 0.9997], ["Ga", 0.0051, 0.0027, 0.0014], ["Ga", 0.1736, 0.3342, 0.0008], ["Ga", 0.3276, 0.6569, 0.0028], ["Ga", 0.3368, 0.1639, 0.9995], ["Ga", 0.5082, 0.4974, 0.9977], ["Ga", 0.6625, 0.8226, 0.9983], ["Ga", 0.4905, 0.9873, 0.9956], ["Ga", 0.6681, 0.3299, 0.9998], ["Ga", 0.8366, 0.6724, 0.0019], ["Ga", 0.8306, 0.1635, 0.0064], ["N", 0.1632, 0.6663, 0.0144], ["N", 0.3327, 0.9973, 0.0139], ["N", 0.1717, 0.168, 0.015], ["N", 0.3403, 0.4952, 0.0151], ["N", 0.4993, 0.8275, 0.0139], ["N", 0.5016, 0.3299, 0.0142], ["N", 0.6668, 0.6636, 0.0151], ["N", 0.831, 0.9949, 0.013], ["N", 0.6607, 0.157, 0.0139], ["N", 0.8361, 0.5009, 0.0131], ["N", 0.0037, 0.8371, 0.016], ["N", 0.0012, 0.3332, 0.0131], ["Ga", 0.1659, 0.6674, 0.0579], ["Ga", 0.3334, 0.9997, 0.0574], ["Ga", 0.1685, 0.1671, 0.0581], ["Ga", 0.3357, 0.4994, 0.0582], ["Ga", 0.5005, 0.8336, 0.0573], ["Ga", 0.4996, 0.3334, 0.0575], ["Ga", 0.6656, 0.6657, 0.058], ["Ga", 0.8324, 0.997, 0.0582], ["Ga", 0.6631, 0.1647, 0.058], ["Ga", 0.8338, 0.5003, 0.0573], ["Ga", 0.0011, 0.8337, 0.0587], ["Ga", 0.0019, 0.3354, 0.0582], ["N", 0.0, 0.5, 0.0723], ["N", 0.1667, 0.8333, 0.0723], ["N", 0.0, 0.0, 0.0723], ["N", 0.1667, 0.3333, 0.0723], ["N", 0.3333, 0.6667, 0.0723], ["N", 0.3333, 0.1667, 0.0723], ["N", 0.5, 0.5, 0.0723], ["N", 0.6667, 0.8333, 0.0723], ["N", 0.5, 0.0, 0.0723], ["N", 0.6667, 0.3333, 0.0723], ["N", 0.8333, 0.6667, 0.0723], ["N", 0.8333, 0.1667, 0.0723], ["Ga", 0.0, 0.5, 0.1161], ["Ga", 0.1667, 0.8333, 0.1161], ["Ga", 0.0, 0.0, 0.1161], ["Ga", 0.1667, 0.3333, 0.1161], ["Ga", 0.3333, 0.6667, 0.1161], ["Ga", 0.3333, 0.1667, 0.1161], ["Ga", 0.5, 0.5, 0.1161], ["Ga", 0.6667, 0.8333, 0.1161], ["Ga", 0.5, 0.0, 0.1161], ["Ga", 0.6667, 0.3333, 0.1161], ["Ga", 0.8333, 0.6667, 0.1161], ["Ga", 0.8333, 0.1667, 0.1161], ["N", 0.1667, 0.6667, 0.1304], ["N", 0.3333, 1.0, 0.1304], ["N", 0.1667, 0.1667, 0.1304], ["N", 0.3333, 0.5, 0.1304], ["N", 0.5, 0.8333, 0.1304], ["N", 0.5, 0.3333, 0.1304], ["N", 0.6667, 0.6667, 0.1304], ["N", 0.8333, 1.0, 0.1304], ["N", 0.6667, 0.1667, 0.1304], ["N", 0.8333, 0.5, 0.1304], ["N", 0.0, 0.8333, 0.1304], ["N", 1.0, 0.3333, 0.1304], ["Ga", 0.1667, 0.6667, 0.1741], ["Ga", 0.3333, 1.0, 0.1741], ["Ga", 0.1667, 0.1667, 0.1741], ["Ga", 0.3333, 0.5, 0.1741], ["Ga", 0.5, 0.8333, 0.1741], ["Ga", 0.5, 0.3333, 0.1741], ["Ga", 0.6667, 0.6667, 0.1741], ["Ga", 0.8333, 1.0, 0.1741], ["Ga", 0.6667, 0.1667, 0.1741], ["Ga", 0.8333, 0.5, 0.1741], ["Ga", 0.0, 0.8333, 0.1741], ["Ga", 1.0, 0.3333, 0.1741], ["N", 0.0, 0.5, 0.1884], ["N", 0.1667, 0.8333, 0.1884], ["N", 0.0, 0.0, 0.1884], ["N", 0.1667, 0.3333, 0.1884], ["N", 0.3333, 0.6667, 0.1884], ["N", 0.3333, 0.1667, 0.1884], ["N", 0.5, 0.5, 0.1884], ["N", 0.6667, 0.8333, 0.1884], ["N", 0.5, 0.0, 0.1884], ["N", 0.6667, 0.3333, 0.1884], ["N", 0.8333, 0.6667, 0.1884], ["N", 0.8333, 0.1667, 0.1884], ["Ga", 0.0, 0.5, 0.2322], ["Ga", 0.1667, 0.8333, 0.2322], ["Ga", 0.0, 0.0, 0.2322], ["Ga", 0.1667, 0.3333, 0.2322], ["Ga", 0.3333, 0.6667, 0.2322], ["Ga", 0.3333, 0.1667, 0.2322], ["Ga", 0.5, 0.5, 0.2322], ["Ga", 0.6667, 0.8333, 0.2322], ["Ga", 0.5, 0.0, 0.2322], ["Ga", 0.6667, 0.3333, 0.2322], ["Ga", 0.8333, 0.6667, 0.2322], ["Ga", 0.8333, 0.1667, 0.2322], ["N", 0.1667, 0.6667, 0.2465], ["N", 0.3333, 1.0, 0.2465], ["N", 0.1667, 0.1667, 0.2465], ["N", 0.3333, 0.5, 0.2465], ["N", 0.5, 0.8333, 0.2465], ["N", 0.5, 0.3333, 0.2465], ["N", 0.6667, 0.6667, 0.2465], ["N", 0.8333, 1.0, 0.2465], ["N", 0.6667, 0.1667, 0.2465], ["N", 0.8333, 0.5, 0.2465], ["N", 0.0, 0.8333, 0.2465], ["N", 1.0, 0.3333, 0.2465], ["H", 0.3333, 1.0, 0.2693], ["H", 0.1667, 0.1667, 0.2693], ["H", 0.3333, 0.5, 0.2693], ["H", 0.5, 0.8333, 0.2693], ["H", 0.6667, 0.6667, 0.2693], ["H", 0.6667, 0.1667, 0.2693], ["H", 0.8333, 0.5, 0.2693], ["H", 0.0, 0.8333, 0.2693], ["H", 1.0, 0.3333, 0.2693], ["Al", 0.7926, 0.2244, 0.8652], ["O", 0.7228, 0.5262, 0.84], ["Zr", 0.3422, 0.5865, 0.8061], ["Zr", 0.3298, 0.9006, 0.7665], ["O", 0.5479, 0.9926, 0.7798], ["O", 0.3763, 0.1531, 0.8399], ["Al", 0.3249, 0.32, 0.6835], ["Al", 0.0662, 0.671, 0.9374], ["Zr", 0.4546, 0.2743, 0.7502], ["O", 0.3106, 0.9022, 0.8757], ["O", 0.6021, 0.6582, 0.8926], ["O", 0.2949, 0.6051, 0.9637], ["O", 0.6465, 0.8445, 0.6672], ["N", 0.9739, 0.6652, 0.7193], ["O", 0.4624, 0.4722, 0.6693], ["O", 0.0162, 0.0333, 0.8562], ["Zr", 0.8494, 0.531, 0.8769], ["O", 0.2892, 0.9075, 0.8127], ["O", 0.3295, 0.7072, 0.6687], ["O", 0.5578, 0.4945, 0.9578], ["O", 0.1536, 0.8432, 0.6698], ["O", 0.7632, 0.7071, 0.7185], ["O", 0.1687, 0.3224, 0.67], ["O", 0.4861, 0.1332, 0.9076], ["O", 0.2878, 0.1821, 0.7776], ["O", 0.7889, 0.3221, 0.7196], ["Zr", 0.7726, 0.4077, 0.8071], ["O", 0.3755, 0.5112, 0.7641], ["Zr", 0.1537, 0.4609, 0.927], ["O", 0.1659, 0.5199, 0.719], ["O", 0.9726, 0.9809, 0.6667], ["Zr", 0.7704, 0.5108, 0.6991], ["O", 0.3652, 0.3134, 0.9101], ["Zr", 0.0775, 0.7411, 0.8175], ["O", 0.532, 0.9542, 0.8417], ["Zr", 0.4139, 0.4791, 0.8807], ["Zr", 0.5396, 0.3035, 0.9306], ["O", 0.3275, 0.173, 0.6671], ["Zr", 0.6848, 0.1867, 0.6844], ["O", 0.8198, 0.0925, 0.881], ["Zr", 0.6673, 0.6534, 0.8181], ["O", 0.943, 0.9238, 0.7441], ["O", 0.7526, 0.8377, 0.8441], ["Al", 0.3114, 0.6025, 0.7425], ["N", 0.3431, 0.5665, 0.9093], ["Al", 0.9602, 0.2325, 0.804], ["O", 0.6634, 0.4699, 0.9037], ["O", 0.2273, 0.7274, 0.9189], ["O", 0.1253, 0.838, 0.7718], ["Al", 0.9123, 0.9693, 0.8205], ["N", 0.4358, 0.9284, 0.9563], ["O", 0.1372, 0.4142, 0.8082], ["Al", 0.6145, 0.9354, 0.8101], ["Al", 0.9854, 0.8733, 0.9404], ["Al", 0.0038, 0.8972, 0.8806], ["N", 0.6952, 0.6083, 0.7765], ["Zr", 0.6813, 0.1647, 0.7544], ["O", 0.6548, 0.0361, 0.7188], ["Zr", 0.7081, 0.8809, 0.8845], ["O", 0.3414, 0.1596, 0.9573], ["O", 0.8526, 0.7339, 0.9632], ["N", 0.4526, 0.1051, 0.7344], ["O", 0.2992, 0.7011, 0.7724], ["O", 0.8029, 0.0406, 0.8085], ["Al", 0.0813, 0.4695, 0.8425], ["Zr", 0.5093, 0.8496, 0.6922], ["Zr", 0.2867, 0.2461, 0.822], ["O", 0.1185, 0.5151, 0.8816], ["O", 0.211, 0.656, 0.8323], ["Zr", 0.3123, 0.7125, 0.8755], ["O", 0.8473, 0.6692, 0.6671], ["Zr", 0.1118, 0.1153, 0.7477], ["O", 0.8615, 0.2009, 0.6675], ["O", 0.8315, 0.3576, 0.8909], ["O", 0.9303, 0.656, 0.9153], ["Zr", 0.5851, 0.6112, 0.7409], ["O", 0.1347, 0.9814, 0.9111], ["N", 0.8592, 0.8555, 0.9086], ["O", 0.0078, 0.7653, 0.8592], ["O", 0.0227, 0.5146, 0.956], ["O", 0.9375, 0.5936, 0.788], ["N", 0.6824, 0.3567, 0.6681], ["O", 0.2999, 0.2732, 0.7217], ["O", 0.177, 0.3275, 0.9597], ["Zr", 0.1879, 0.1852, 0.9329], ["O", 0.2171, 0.3077, 0.8585], ["Zr", 0.3268, 0.9618, 0.9218], ["O", 0.7043, 0.256, 0.837], ["Zr", 0.136, 0.6728, 0.6957], ["O", 0.5534, 0.7528, 0.8019], ["O", 0.6232, 0.3007, 0.7753], ["Zr", 0.909, 0.7314, 0.7604], ["O", 0.442, 0.4538, 0.8202], ["O", 0.0548, 0.1351, 0.7998], ["O", 0.0158, 0.4969, 0.6696], ["O", 0.0206, 0.217, 0.731], ["O", 0.9492, 0.5134, 0.8381], ["Al", 0.4013, 0.0044, 0.8433], ["Zr", 0.0267, 0.3324, 0.6969], ["O", 0.1223, 0.8292, 0.9578], ["Zr", 0.959, 0.8502, 0.6965], ["O", 0.6301, 0.7832, 0.9574], ["Zr", 0.3276, 0.0215, 0.6954], ["O", 0.0315, 0.0272, 0.9609], ["O", 0.0764, 0.2541, 0.9082], ["O", 0.4751, 0.7064, 0.725], ["O", 0.5125, 0.8439, 0.8986], ["O", 0.6688, 0.305, 0.9603], ["O", 0.3062, 0.834, 0.7194], ["O", 0.9615, 0.2757, 0.8453], ["N", 0.4904, 0.0166, 0.6697], ["O", 0.5842, 0.4413, 0.7236], ["Al", 0.0311, 0.1952, 0.8707], ["O", 0.8519, 0.2819, 0.7837], ["Zr", 0.4511, 0.7602, 0.9401], ["Zr", 0.7082, 0.6455, 0.9286], ["O", 0.9132, 0.8193, 0.806], ["O", 0.1531, 0.0017, 0.7154], ["O", 0.4041, 0.6205, 0.8513]]}, "definitions": "The barrier for holes is the channel's valence edge less the insulator's, and that for electrons is the insulator's conduction edge less the channel's. By our own rule, the glass's valence edge passes over one filled level for every 20 anions, which in oxides usually puts it 0.2 to 0.7 eV under the highest, and with nitrogen can put it further. Its conduction edge passes over up to as many empty levels that are spread over fewer than ten atoms.", "run_times": ["r²SCAN and HSE06 on the channel's crystal (4 atoms): 11 s on 16 vCPUs (Intel Xeon).", "melt, quench and vibrations of the glass with PET-MAD, 6 runs (110 atoms): 2,106 to 2,464 s each on 4 vCPUs (AMD EPYC).", "r²SCAN relaxation of the glass in the DFT code, 6 runs (110 atoms): 130 to 495 s each on 16 vCPUs (AMD EPYC, Intel Xeon).", "levels of the glass in the DFT code, once with HSE06 and twice with dielectric-dependent PBE0, 6 runs (110 atoms): 239 to 663 s each on 16 vCPUs (AMD EPYC, Intel Xeon).", "melt and quench of the insulator on the channel with PET-MAD, 10 runs (287 atoms): 683 to 1,564 s each on 16 vCPUs (AMD EPYC, Intel Xeon).", "r²SCAN relaxation of the stack in the DFT code, 10 runs (377 atoms): 298 to 596 s each on 16 vCPUs (AMD EPYC, Intel Xeon)."]}